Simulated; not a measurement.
{"material": "I-42d SiO₂(001), distorted by relaxation, on Pm-3m RuAl(100)", "what": "A dielectric film's permittivity, and the inverse capacitance of its ideal interface, calculated in r²SCAN+rVV10", "check_against_measurements": "The interface capacitance from this method failed its check against measurements, so it is only an ideal, abrupt interface's and shouldn't be taken for a real device's. On six measured capacitors it did worse than guessing, being about 60 m²/F too low for two of amorphous Al₂O₃, for which sapphire stood in, and from 7 too low to 9 too high for the others. The permittivities were far better than guessing, but also missed the bars that were set beforehand: the static one through a few crystals with soft modes, and the electronic one narrowly.", "cell": {"method": "Both lattices are from r²SCAN+rVV10 in VASP, and the electrode is strained to fit the film. This is the pair's smallest fit, whose faces needn't be those that would grow. The learned potential PET-MAD, with D3's dispersion, relaxed 32 placings and chose the endings and how the two lie. r²SCAN+rVV10 in our DFT code then relaxed the stack to 0.01 eV/Å, within any symmetry that it nearly had, and with the electrode's last 3 Å held where that potential left it. The DFT runs have no spin. It wasn't searched for unstable modes, and nothing tests whether the two would react.", "film": {"bulk_lattice_lengths_A": [4.886, 4.886, 7.298], "atoms": 72, "thickness_between_outer_atoms_A": 21.0, "plane_at_the_interface_before_relaxing": "2 O"}, "electrode": {"bulk_lattice_lengths_A": [2.979, 2.979, 2.979], "atoms": 40, "thickness_between_outer_atoms_A": 10.0, "plane_at_the_interface_before_relaxing": "5 Ru", "strain_in_the_plane": "+3.7% and +3.7%"}, "shortest_distance_across": "2.02 Å, from the electrode's Ru to the film's O"}, "warnings": ["Some of these results are doubtful; see the notes after them."], "with_frozen_ions": {"method": "r²SCAN+rVV10, with electrons and then holes drawn in by a charged sheet over the film. The ions are frozen.", "program": "our DFT code", "no_value": "The gate changed the filling of the film's own levels by more than our limit, which is 2% of the added carriers, with both electrons and holes. That says nothing of a real stack's leakage, since this functional's gaps are too narrow and the levels may belong to the film's cut faces."}, "bulk_crystal": {"method": "The dielectric response of the film's bulk crystal in r²SCAN+rVV10, along the film's normal, at 0 K and in a fixed cell", "program": "our DFT code", "known_error": "Against measurements, the electronic value was 5% too high on average (41 crystals). The static one was a median of 5% off (43), but up to 60% too high where a mode is soft, and over three times too high in rutile.", "pressure_at_this_lattice_GPa": -0.3, "static_permittivity": 4.02, "electronic_permittivity": 2.21}, "structure": {"about": "As relaxed above. The first 72 atoms are the film's.", "cell_in_the_plane_A": [[4.886, 4.886], [-4.886, 4.886]], "symbols": "O Si O O Si O O Si O O Si O O Si O O Si O O Si O O Si O O Si O O Si O O Si O O Si O O Si O O Si O O Si O O Si O O Si O O Si O O Si O O Si O O Si O O Si O O Si O O Si O Al Ru Al Ru Al Ru Al Ru Al Ru Al Ru Al Ru Al Ru Al Ru Al Ru Al Ru Al Ru Al Ru Al Ru Al Ru Al Ru Al Ru Al Ru Al Ru Al Ru", "positions_A": "-0.19 6.76 38.30; -0.02 7.80 37.21; 1.59 1.43 36.57; -1.14 7.83 35.97; -2.37 7.01 35.40; 1.52 3.14 34.61; -1.85 5.81 34.46; 2.01 4.52 33.92; 3.36 4.13 33.13; -3.90 4.75 33.29; -0.22 -0.45 32.26; 0.16 5.64 30.40; 0.53 3.18 31.19; -0.08 1.96 30.32; 1.08 1.33 29.38; -1.50 7.51 29.47; 2.25 2.01 28.51; 1.58 3.21 27.65; -1.95 5.79 27.56; 2.18 4.47 26.84; 3.45 3.93 26.00; -3.90 4.96 26.05; -0.22 -0.43 25.10; 0.33 5.65 23.37; 0.41 3.17 24.23; -0.17 1.99 23.29; 1.03 1.37 22.40; -1.48 7.41 22.49; 2.22 2.01 21.52; 1.60 3.26 20.71; -2.05 5.79 20.51; 2.09 4.51 19.82; 3.26 3.98 18.83; -4.04 4.90 19.08; -0.24 9.14 18.04; 0.34 3.18 17.32; -0.17 -0.30 37.63; 0.12 1.04 36.92; 1.40 7.88 36.35; -0.99 2.07 36.49; -2.34 2.26 35.54; -1.94 3.17 34.26; 2.24 5.65 35.04; -2.31 4.57 33.54; -1.55 4.61 32.12; 0.91 5.10 32.90; 0.00 4.63 31.65; -0.60 0.81 31.32; 0.22 8.07 31.36; -0.02 7.20 30.02; 1.04 7.55 28.87; -1.30 2.55 29.46; 2.50 7.17 28.30; -2.10 3.21 27.01; 2.63 5.62 27.87; -2.36 4.70 26.44; -1.46 4.88 25.11; 1.05 5.10 25.87; 0.08 4.69 24.64; -0.77 0.80 24.20; 0.36 8.15 24.19; 0.05 7.18 22.93; 1.01 7.52 21.69; -1.33 2.63 22.38; -2.37 2.31 21.19; -2.09 3.24 19.89; 2.70 5.65 20.78; -2.46 4.72 19.38; -1.56 4.98 18.03; 0.83 5.10 19.02; 0.08 4.81 17.58; 0.43 7.81 17.35; -0.93 7.25 6.00; 1.03 6.28 7.17; -0.93 7.26 8.74; 1.03 6.28 10.15; -0.94 7.27 11.56; 0.99 6.31 13.06; -1.04 7.18 14.47; 0.83 6.34 15.97; 2.98 5.30 6.00; 0.05 9.21 7.17; 2.98 5.30 8.74; 0.05 9.21 10.15; 2.98 5.33 11.59; 0.02 9.18 13.07; 2.79 5.32 14.51; 0.02 9.30 15.76; 1.03 1.39 6.00; -1.91 5.30 7.17; 1.03 1.39 8.74; -1.91 5.30 10.14; 1.02 1.39 11.57; -1.88 5.26 12.97; 1.21 1.40 14.32; -1.99 5.29 15.89; 0.05 4.32 6.00; 2.00 3.35 7.17; 0.05 4.32 8.74; 2.01 3.35 10.14; 0.06 4.31 11.57; 2.00 3.39 13.02; -0.01 4.38 14.47; 1.87 3.41 15.90; -2.88 3.35 6.00; -0.93 2.37 7.17; -2.88 3.35 8.74; -0.93 2.37 10.15; -2.88 3.32 11.58; -0.89 2.35 13.09; -2.74 3.35 14.48; -0.49 2.01 15.90"}, "notes_on_the_results": {"warnings": ["In the film's middle, bonds have changed by 0.00 Å rms and the spacing by −3.3%. So it is no longer quite the named crystal."]}, "run_times": ["structure search with the learned potential PET-MAD and D3 (112 atoms): 523 s on 16 vCPUs (AMD EPYC).", "r²SCAN+rVV10 relaxation of the stack in our DFT code (112 atoms): 1,084 s on 16 vCPUs (AMD EPYC).", "r²SCAN+rVV10 gating of the stack with frozen ions in our DFT code, 2 runs (112 atoms): 464 to 495 s each on 16 vCPUs (AMD EPYC).", "r²SCAN+rVV10 dielectric response of the bulk crystal in our DFT code (6 atoms): 30 s on 16 vCPUs (AMD EPYC)."]}